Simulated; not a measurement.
{"material": "Fe(110) on PtCoO₂(01−12) (delafossite structure)", "family": "metal films on metallic oxides", "design": {"metal": "Fe(110)", "substrate": "PtCoO2(01-12)"}, "interface": "Fe(110) on PtCoO₂(01−12) (delafossite structure)", "metal_structure": "bcc", "model": "A clean film on a clean face, at 0 K. It is strained to a common cell with at least six of its atoms to a layer, and never to a smaller one or a multiple of that, even where the two lattices match, so it usually meets the face at many different sites. The work of adhesion is the work to part them, or twice the metal's surface energy if that is less. The contact angle follows from it by the Young–Dupré equation.", "method": "r²SCAN+rVV10 with PAW at 450 eV, in the DFT code. The learned potential PET-MAD searched for the face's reconstruction and the film's placing, and DFT relaxed the lowest that it found, with the ceramic's lower half held and the film's outer layers rigid. There is no dipole correction. Each material's crystal and surface energy, and an insulator's band edges, were calculated once beforehand, and aren't among this design's timed runs.", "check_against_measurements": {"summary": "No measurement of wetting was found for these crystals, so the values are unchecked. On insulating oxides and halides, the same method's changes were 0.73 J/m² off, against 0.84 for predicting none.", "properties": {}}, "warnings": ["PET-MAD has no spin and distorts iron films, so this placing is little better than random. A defect left in the film can lower the work by about 0.25 J/m².", "The pair was screened for reactions by a potential with no spin, which can miss this metal's."], "caution": "Some of these results are doubtful; see the notes after them.", "work_of_adhesion_J_per_m2": 3.44, "work_to_part_J_per_m2": 3.44, "work_to_part_before_sides_relax_J_per_m2": 3.69, "work_to_part_by_PET_MAD_J_per_m2": 3.01, "given_back_as_sides_relax_J_per_m2": {"film": 0.04, "ceramic": 0.21}, "contact_angle_degrees": 78, "metal_surface_energy_J_per_m2": 2.84, "ceramic_surface_energy_mean_of_both_faces_J_per_m2": 1.89, "first_layer_above_highest_ceramic_atom_angstrom": 1.62, "first_layer_to_nearest_ceramic_atom": {"Fe–O": {"least_angstrom": 1.91, "mean_angstrom": 2.48, "film_atoms": 15, "film_atoms_near_the_least": 7, "near_means_within_angstrom": 0.35}, "Fe–Co": {"least_angstrom": 2.38, "mean_angstrom": 2.94, "film_atoms": 15, "film_atoms_near_the_least": 5, "near_means_within_angstrom": 0.35}, "Fe–Pt": {"least_angstrom": 2.49, "mean_angstrom": 2.99, "film_atoms": 15, "film_atoms_near_the_least": 8, "near_means_within_angstrom": 0.35}}, "in_the_top_angstrom_of_a_cell_of_the_bare_face": "1 O, 1 Co and 1 Pt", "area_angstrom2": 86.3, "film_principal_strains": [0.0292, -0.0299], "angle_as_laid_between_film_shortest_in_plane_bond_and_face_shortest_repeat_degrees": 9.5, "k_mesh": [3, 3, 1], "crystals": ["PtCoO₂ is indexed in R-3m, with a = 2.811 Å, c = 17.763 Å, as DFT relaxed it. It started from the Materials Project's entry mp-19210, which PET-MAD relaxed first."], "structure_relaxed_by_PET_MAD": {"cell_angstrom": [[-5.623, 6.14, 0.0], [-8.434, -6.14, 0.0], [0.0, 0.0, 26.474]], "elements": ["O", "O", "O", "O", "O", "Co", "Co", "Co", "Co", "Co", "Pt", "Pt", "Pt", "Pt", "Pt", "O", "O", "O", "O", "O", "O", "O", "O", "O", "O", "Co", "Co", "Co", "Co", "Co", "Pt", "Pt", "Pt", "Pt", "Pt", "O", "O", "O", "O", "O", "O", "O", "O", "O", "O", "Co", "Co", "Co", "Co", "Co", "Pt", "Pt", "Pt", "Pt", "Pt", "O", "O", "O", "O", "O", "O", "O", "O", "O", "O", "Co", "Co", "Co", "Co", "Co", "Pt", "Pt", "Pt", "Pt", "Pt", "O", "O", "O", "O", "O", "Fe", "Fe", "Fe", "Fe", "Fe", "Fe", "Fe", "Fe", "Fe", "Fe", "Fe", "Fe", "Fe", "Fe", "Fe", "Fe", "Fe", "Fe", "Fe", "Fe", "Fe", "Fe", "Fe", "Fe", "Fe", "Fe", "Fe", "Fe", "Fe", "Fe", "Fe", "Fe", "Fe", "Fe", "Fe", "Fe", "Fe", "Fe", "Fe", "Fe", "Fe", "Fe", "Fe", "Fe", "Fe", "Fe", "Fe", "Fe", "Fe", "Fe", "Fe", "Fe", "Fe", "Fe", "Fe", "Fe", "Fe", "Fe", "Fe", "Fe"], "positions_angstrom": [[-5.624, -2.952, 5.5], [-8.435, 3.188, 5.5], [-5.624, 3.188, 5.5], [-11.246, -2.952, 5.5], [-8.435, -2.952, 5.5], [-4.218, -1.882, 6.016], [-7.029, 4.258, 6.016], [-4.218, 4.258, 6.016], [-9.841, -1.882, 6.016], [-7.029, -1.882, 6.016], [-11.246, 1.312, 6.072], [-8.435, 1.312, 6.072], [-5.624, 1.312, 6.072], [-2.812, 1.312, 6.072], [-8.435, -4.828, 6.072], [-5.623, -0.66, 6.495], [-2.812, -0.66, 6.495], [-5.623, 5.479, 6.495], [-11.246, -0.66, 6.495], [-8.435, -0.66, 6.495], [-4.217, -2.287, 7.828], [-7.028, 3.852, 7.828], [-4.217, 3.852, 7.828], [-9.84, -2.287, 7.828], [-7.028, -2.288, 7.828], [-5.623, -1.136, 8.325], [-2.811, -1.136, 8.325], [-5.623, 5.004, 8.325], [-11.245, -1.136, 8.325], [-8.434, -1.136, 8.325], [-9.839, 1.933, 8.358], [-7.028, 1.933, 8.358], [-4.217, 1.933, 8.358], [-9.839, -4.207, 8.358], [-7.028, -4.207, 8.358], [-9.84, 0.008, 8.867], [-7.028, 0.008, 8.867], [-4.217, 0.008, 8.867], [-1.406, 0.008, 8.867], [-12.651, 0.008, 8.867], [-5.625, -1.626, 10.164], [-2.804, -1.638, 10.157], [-5.621, 4.497, 10.156], [-11.243, -1.636, 10.16], [-8.437, -1.627, 10.168], [-4.205, -0.496, 10.69], [-1.399, -0.501, 10.695], [-12.655, -0.495, 10.689], [-9.843, -0.484, 10.709], [-7.038, -0.483, 10.707], [-5.629, -3.563, 10.676], [-8.431, 2.566, 10.688], [-5.616, 2.562, 10.676], [-2.802, 2.563, 10.669], [-8.439, -3.567, 10.674], [-11.254, 0.656, 11.217], [-8.444, 0.657, 11.258], [-5.612, 0.642, 11.236], [-2.794, 0.642, 11.244], [-8.436, -5.491, 11.229], [-4.175, -1.032, 12.509], [-1.386, -1.043, 12.535], [-12.676, -1.022, 12.518], [-9.871, -0.987, 12.56], [-7.049, -0.99, 12.544], [-11.31, 0.126, 13.101], [-8.451, 0.112, 13.194], [-5.589, 0.083, 13.092], [-2.778, 0.084, 13.133], [-8.456, -6.032, 13.118], [-4.202, -2.945, 13.019], [-6.974, 3.173, 13.059], [-4.182, 3.178, 13.002], [-9.862, -2.927, 13.03], [-7.065, -2.911, 13.027], [-9.925, 1.225, 13.774], [-6.966, 1.228, 13.62], [-4.159, 1.238, 13.566], [-1.393, 1.274, 13.604], [-7.08, -4.852, 13.572], [-11.258, -2.441, 15.219], [-13.739, -2.841, 15.294], [-6.137, 0.957, 15.298], [-8.268, 0.036, 15.634], [-10.578, 0.024, 15.311], [-12.863, -0.596, 15.247], [-15.345, -1.06, 15.184], [-7.778, 2.834, 15.46], [-10.224, 2.514, 15.338], [-12.658, 1.952, 15.338], [-15.25, 1.416, 15.466], [-12.134, -4.937, 15.386], [-9.403, 4.758, 15.194], [-11.87, 4.358, 15.244], [-8.697, -2.293, 15.21], [-10.896, -3.818, 17.103], [-13.332, -4.244, 17.122], [-5.207, -0.619, 17.021], [-7.576, -1.31, 17.129], [-10.093, -1.472, 17.052], [-12.589, -1.898, 17.108], [-15.055, -2.302, 17.143], [-7.2, 1.35, 17.215], [-9.626, 1.122, 17.157], [-11.983, 0.517, 17.104], [-14.341, 0.016, 17.06], [-16.749, -0.255, 17.002], [-9.149, 3.551, 17.13], [-11.534, 3.031, 17.131], [-14.022, 2.579, 17.116], [-11.173, -2.437, 18.955], [-13.61, -2.846, 18.955], [-5.738, 0.837, 18.955], [-8.174, 0.428, 18.955], [-10.611, 0.019, 18.955], [-13.047, -0.39, 18.955], [-15.484, -0.8, 18.955], [-7.612, 2.884, 18.955], [-10.048, 2.475, 18.955], [-12.485, 2.065, 18.955], [-14.922, 1.656, 18.955], [-11.735, -4.893, 18.955], [-9.486, 4.93, 18.955], [-11.923, 4.521, 18.955], [-8.737, -2.028, 18.955], [-10.236, -3.46, 20.974], [-12.672, -3.87, 20.974], [-4.801, -0.186, 20.974], [-7.237, -0.595, 20.974], [-9.674, -1.004, 20.974], [-12.11, -1.414, 20.974], [-14.547, -1.823, 20.974], [-6.675, 1.861, 20.974], [-9.111, 1.451, 20.974], [-11.548, 1.042, 20.974], [-13.984, 0.633, 20.974], [-16.421, 0.223, 20.974], [-8.549, 3.907, 20.974], [-10.986, 3.498, 20.974], [-13.422, 3.088, 20.974]]}, "structure_relaxed_by_DFT": {"cell_angstrom": [[-5.623, 6.14, 0.0], [-8.434, -6.14, 0.0], [0.0, 0.0, 26.474]], "elements": ["O", "O", "O", "O", "O", "Co", "Co", "Co", "Co", "Co", "Pt", "Pt", "Pt", "Pt", "Pt", "O", "O", "O", "O", "O", "O", "O", "O", "O", "O", "Co", "Co", "Co", "Co", "Co", "Pt", "Pt", "Pt", "Pt", "Pt", "O", "O", "O", "O", "O", "O", "O", "O", "O", "O", "Co", "Co", "Co", "Co", "Co", "Pt", "Pt", "Pt", "Pt", "Pt", "O", "O", "O", "O", "O", "O", "O", "O", "O", "O", "Co", "Co", "Co", "Co", "Co", "Pt", "Pt", "Pt", "Pt", "Pt", "O", "O", "O", "O", "O", "Fe", "Fe", "Fe", "Fe", "Fe", "Fe", "Fe", "Fe", "Fe", "Fe", "Fe", "Fe", "Fe", "Fe", "Fe", "Fe", "Fe", "Fe", "Fe", "Fe", "Fe", "Fe", "Fe", "Fe", "Fe", "Fe", "Fe", "Fe", "Fe", "Fe", "Fe", "Fe", "Fe", "Fe", "Fe", "Fe", "Fe", "Fe", "Fe", "Fe", "Fe", "Fe", "Fe", "Fe", "Fe", "Fe", "Fe", "Fe", "Fe", "Fe", "Fe", "Fe", "Fe", "Fe", "Fe", "Fe", "Fe", "Fe", "Fe", "Fe"], "positions_angstrom": [[-5.624, -2.952, 5.5], [-8.435, 3.188, 5.5], [-5.624, 3.188, 5.5], [-11.246, -2.952, 5.5], [-8.435, -2.952, 5.5], [-4.218, -1.882, 6.016], [-7.029, 4.258, 6.016], [-4.218, 4.258, 6.016], [-9.841, -1.882, 6.016], [-7.029, -1.882, 6.016], [-11.246, 1.312, 6.072], [-8.435, 1.312, 6.072], [-5.624, 1.312, 6.072], [-2.812, 1.312, 6.072], [-8.435, -4.828, 6.072], [-5.623, -0.66, 6.495], [-2.812, -0.66, 6.495], [-5.623, 5.479, 6.495], [-11.246, -0.66, 6.495], [-8.435, -0.66, 6.495], [-4.217, -2.287, 7.828], [-7.028, 3.852, 7.828], [-4.217, 3.852, 7.828], [-9.84, -2.287, 7.828], [-7.028, -2.288, 7.828], [-5.623, -1.136, 8.325], [-2.811, -1.136, 8.325], [-5.623, 5.004, 8.325], [-11.245, -1.136, 8.325], [-8.434, -1.136, 8.325], [-9.839, 1.933, 8.358], [-7.028, 1.933, 8.358], [-4.217, 1.933, 8.358], [-9.839, -4.207, 8.358], [-7.028, -4.207, 8.358], [-9.84, 0.008, 8.867], [-7.028, 0.008, 8.867], [-4.217, 0.008, 8.867], [-1.406, 0.008, 8.867], [-12.651, 0.008, 8.867], [-5.63, -1.638, 10.163], [-2.815, -1.644, 10.162], [-5.625, 4.493, 10.159], [-11.248, -1.642, 10.159], [-8.441, -1.637, 10.162], [-4.222, -0.498, 10.693], [-1.408, -0.5, 10.691], [-12.656, -0.496, 10.693], [-9.848, -0.49, 10.698], [-7.038, -0.493, 10.699], [-5.63, -3.57, 10.685], [-8.44, 2.564, 10.692], [-5.627, 2.558, 10.678], [-2.812, 2.561, 10.668], [-8.436, -3.572, 10.672], [-11.254, 0.654, 11.214], [-8.444, 0.653, 11.23], [-5.631, 0.645, 11.222], [-2.815, 0.642, 11.207], [-8.438, -5.492, 11.202], [-4.222, -1.023, 12.515], [-1.407, -1.027, 12.517], [-12.669, -1.017, 12.516], [-9.868, -1.002, 12.522], [-7.054, -1.008, 12.523], [-11.284, 0.104, 13.11], [-8.466, 0.089, 13.127], [-5.634, 0.074, 13.111], [-2.824, 0.087, 13.103], [-8.458, -6.036, 13.1], [-4.216, -2.943, 13.052], [-6.987, 3.19, 13.054], [-4.2, 3.188, 13.021], [-9.863, -2.939, 13.017], [-7.067, -2.937, 13.038], [-9.884, 1.239, 13.722], [-7.038, 1.229, 13.737], [-4.225, 1.246, 13.611], [-1.429, 1.26, 13.543], [-7.061, -4.885, 13.616], [-11.213, -2.418, 15.267], [-13.7, -2.788, 15.329], [-5.787, 0.804, 15.422], [-8.149, 0.38, 15.472], [-10.548, -0.055, 15.418], [-13.022, -0.436, 15.338], [-15.515, -0.861, 15.288], [-7.702, 2.888, 15.425], [-10.107, 2.419, 15.434], [-12.55, 2.042, 15.401], [-14.992, 1.628, 15.355], [-11.804, -4.954, 15.377], [-9.522, 4.859, 15.281], [-11.925, 4.469, 15.28], [-8.731, -2.042, 15.266], [-10.3, -3.5, 17.377], [-12.727, -3.903, 17.377], [-4.823, -0.239, 17.384], [-7.252, -0.661, 17.409], [-9.695, -1.068, 17.403], [-12.145, -1.461, 17.38], [-14.599, -1.853, 17.388], [-6.718, 1.825, 17.418], [-9.155, 1.405, 17.432], [-11.594, 0.992, 17.404], [-14.026, 0.589, 17.384], [-16.452, 0.18, 17.378], [-8.614, 3.877, 17.41], [-11.051, 3.456, 17.402], [-13.49, 3.047, 17.39], [-11.224, -2.486, 19.426], [-13.66, -2.896, 19.426], [-5.789, 0.788, 19.426], [-8.225, 0.379, 19.426], [-10.662, -0.03, 19.426], [-13.098, -0.44, 19.426], [-15.535, -0.849, 19.426], [-7.663, 2.835, 19.426], [-10.099, 2.426, 19.426], [-12.536, 2.016, 19.426], [-14.972, 1.607, 19.426], [-11.786, -4.942, 19.426], [-9.537, 4.881, 19.426], [-11.974, 4.472, 19.426], [-8.787, -2.077, 19.426], [-10.287, -3.509, 21.444], [-12.723, -3.919, 21.444], [-4.852, -0.235, 21.444], [-7.288, -0.644, 21.444], [-9.724, -1.054, 21.444], [-12.161, -1.463, 21.444], [-14.598, -1.872, 21.444], [-6.726, 1.812, 21.444], [-9.162, 1.402, 21.444], [-11.599, 0.993, 21.444], [-14.035, 0.584, 21.444], [-16.472, 0.174, 21.444], [-8.6, 3.858, 21.444], [-11.036, 3.449, 21.444], [-13.473, 3.039, 21.444]]}, "notes_on_the_results": {"known_limit": "There is no Hubbard U, and no spin unless the metal is a magnet, so the oxide's metal ions at the cut face may be poorly described. ", "warnings": ["Some of the ceramic's atoms have moments in the joined cell, so its bare slab was relaxed with spin too, from those moments. That lowered it by 0.06 J/m², with moments that ended at up to 0.06 μB. The work to part allows for this, though only roughly, since the two cells' moments needn't be arranged alike. The ceramic's surface energy doesn't."]}, "run_times": ["search of a film's placings with PET-MAD (140 atoms): 255 s on 16 vCPUs (AMD EPYC).", "r²SCAN+rVV10 relaxation of a slab, 2 runs (140 atoms): 1,984 to 5,004 s each on 60 vCPUs (AMD EPYC, Intel Xeon).", "r²SCAN+rVV10 relaxation of a slab, 5 runs (60 to 80 atoms): 36 to 2,108 s each on 16 vCPUs (AMD EPYC, Intel Xeon)."]}